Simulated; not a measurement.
{"formula": "La4Ir2Cu", "space_group": "C2/m", "property": "Mössbauer parameters", "of": {"nucleus": "193Ir"}, "method": {"name": "r²SCAN", "program": "dft", "known_error": "These runs use's own PAW data, which differ from the ground state's."}, "notes": ["Spin–orbit coupling is left out, which can move the gradients at and beside Ir. In our tests it moved some heavy elements' by next to nothing, and Bi's in Bi₂Se₃ by over half."], "structure": {"cell": {"a": 14.047, "b": 4.388, "c": 7.562, "beta": 119.48}, "sites": [["La", "4i", 0.1553, 0, 0.7918], ["La", "4i", 0.3827, 0, 0.6712], ["Ir", "4i", 0.2114, 0, 0.2199], ["Cu", "2a", 0, 0, 0]], "relaxed_in": "r²SCAN", "starting_structure": "a calculated one from the Alexandria database"}, "values": {"sites": {"Ir": {"isomer_shift_mm_per_s": 3.17, "quadrupole_splitting_mm_per_s": -4.94, "Vzz_1e21_V_per_m2": -31.8, "asymmetry": 0.23, "Vzz_axis": "at 12° to its shortest bond (to Cu)"}}}, "ground_state": {"method": "r²SCAN", "program": "dft", "energy_above_hull_meV_per_atom": 25, "magnetic_order": "none"}, "notes_on_the_results": {"notes": ["The parameters are for atoms at rest. Velocities are for the γ ray of 73 keV. The splitting has the sign of eQVzz, for the ground level's tabulated quadrupole moment Q of +751 mb (Stone, IAEA, INDC(NDS)-0833, 2021).", "By Löwdin's projections in the DFT code, Ir's d orbitals hold 8.11 electrons, and dxy + dx²−y² − (dxz + dyz)/2 − dz² is −0.01, with z along the axis of Vzz. These counts move charge from anions to cations, so they compare only between sites with like neighbours, and to about 0.03 electron. A positive imbalance makes Vzz more positive, but uneven p orbitals, which aren't counted, often outweigh it.", "The isomer shift is against Ir metal, from the density at the nucleus by a straight line that is fitted to the measured shifts of 7 sites. So few sites make the known error itself unsure, and five of them are complex ions, which we calculated in salts of our own choice."]}, "run_times": {"this_property": ["r²SCAN single point with electric field gradients (7 atoms, 2,160 k-points): 77 s on 16 vCPUs (Intel Xeon).", "r²SCAN single point with electric field gradients on a coarser k-mesh as a check (7 atoms, 960 k-points): 2.3 min on 4 vCPUs (Intel Xeon).", "r²SCAN single point (7 atoms, 480 k-points): 26 s on 16 vCPUs (Intel Xeon).", "Together these used 37 vCPU-minutes."]}}